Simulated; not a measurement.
{"formula": "CsAgPuBr5", "space_group": "C2/c", "property": "refractive index and optical absorption", "method": {"name": "r²SCAN+rVV10 by independent particles, moved to HSE06's gap, without excitons, local fields, phonons or spin–orbit coupling", "program": "dft", "known_error": "We have no test on magnets, and in our tests on 54 other crystals with direct gaps over 1.2 eV, it missed the refractive index measured below the gap by 3% on average."}, "notes": ["Spin–orbit coupling, which is left out, splits a partly filled f shell, and may change the gap and this spectrum markedly.", "The onsets share the error of HSE06's gap. We have no test on such magnets, and in our tests on four magnetic dioxides of actinides HSE06 missed the measured gap by 0.3 eV on average.", "Coordinates of k are in the reciprocal axes of the conventional cell.", "The remaining notes are on the crystal's structure and ground state.", "A partly filled 5f shell has several states in r²SCAN, and a calculation can end in one that is up to 0.1 eV per atom above the lowest, with another gap and another ranking of the magnetic orders.", "r²SCAN puts the filled 5f levels of plutonium too high and the empty ones too low, so the real gap may be much wider than r²SCAN's, as it was by 1.5 to 2 eV in our tests of three dioxides.", "With spin–orbit coupling a gap in r²SCAN+rVV10 is usually too narrow, so it needn't be nearer the real one than the gap without.", "r²SCAN+rVV10 can choose the wrong magnetic order, or give one to a crystal that really has none."], "caution": "Some of these results are doubtful; see the notes after them.", "values": {"refractive_index_at_long_wavelengths": 1.77, "electronic_permittivity": 3.12, "refractive_index_at_589_nm": 1.8, "refractive_index_at_589_nm_by_polarisation": {"at 11° from a": 1.79, "at 30° from c": 1.81, "along b": 1.81}, "birefringence_at_long_wavelengths": 0.018, "birefringence_at_589_nm": 0.02, "abbe_number": 30, "onset_of_direct_absorption_at_1_per_μm_eV": 3.44, "onset_above_band_gap_eV": 0.26, "onset_of_direct_absorption_at_10_per_μm_eV": 5.58, "direct_absorption_at_589_nm_per_μm": 0, "efficiency_of_an_ideal_solar_cell_0.5_μm_thick_by_direct_absorption_percent": 1.3}, "structure": {"cell": {"a": 9.244, "b": 12.735, "c": 10.661, "beta": 108.7}, "sites": [["Cs", "4e", 0, 0.3613, 0.25], ["Ag", "4e", 0, 0.6816, 0.25], ["Pu", "4a", 0, 0, 0], ["Br", "4e", 0, 0.0835, 0.25], ["Br", "8f", 0.1134, 0.2039, 0.5932], ["Br", "8f", 0.1946, 0.4254, 0.9575]], "relaxed_in": "r²SCAN+rVV10", "starting_structure": "a calculated one from the Alexandria database"}, "ground_state": {"method": "r²SCAN+rVV10", "program": "dft", "energy_above_hull_meV_per_atom": 63, "magnetic_order": "ferromagnetic", "kind_of_order_is_decided_in_this_method": false}, "notes_on_the_results": {"notes": ["Every transition is moved up by 2.16 eV, which makes the least direct gap 3.19 eV, as in HSE06. That is also its band gap, to within 0.02 eV.", "The transition across r²SCAN+rVV10's least direct gap, at the zone-boundary point k = (0, 1, 0), is forbidden or nearly so: its Kane energy 2|p|²/m is under 0.01 eV. No transition at that point up to 3.0 eV higher has a mean Kane energy of 1 eV.", "Some polarisation reaches 1 per μm at 3.24 eV, and at 3.48 eV all of them do, a spread of 0.23 eV. The first polarisation lies at 9° from c and the last nearly perpendicular to the bc plane, 86° apart. In between, the strongest absorption falls back to 0.47 per μm, at 3.38 eV.", "Up to 10 eV, the mean ε₂, smoothed by 0.1 eV, has 5 peaks, of which the lowest in energy and the most prominent are 0.25 at 3.5 eV, 0.29 at 4.0 eV, 2.1 at 7.1 eV and 2.6 at 7.9 eV.", "Sunlight (AM1.5G) offers 1.1 mA/cm² above the band gap of 3.18 eV, of which a film 500 nm thick on a mirror, with no reflection at its front, absorbs 0.5. With only the radiative loss of a perfect absorber with that gap, a film's efficiency would be 1.3%. That is as uncertain as the absorption near the edge.", "The shift exceeds the gap that it corrects, so the strength of the absorption near the edge is uncertain. Where that absorption is strong, the index is uncertain too, even at long wavelengths. In a magnet one shift for all transitions is crude, and those within an ion's own shell, which colour many such crystals, are missing. With Pu, spin–orbit coupling could lower the edge by anything from almost nothing to about 1.2 eV, and no value from this spectrum is corrected for that. If p, d or f levels of Pu form a band edge, spin–orbit coupling mixes them, which can brighten a weak or forbidden transition, though not one that parity forbids, and can shrink the spread between polarisations. r²SCAN+rVV10 misplaces the f levels of Pu, so the transitions from or to them are unreliable.", "The remaining notes are on the crystal's structure and ground state.", "The ground state's moments on plutonium are the spins alone, without the orbital moments that spin–orbit coupling brings. The real moments on plutonium, and their order, may be quite different, or they may vanish.", "The magnetic order is undecided, since the lowest states are too close to rank with confidence."]}, "run_times": {"this_property": ["HSE06 single point with band energies, 2 runs (16 atoms, 12 k-points, bands at 7 k-points, spin-polarised): 15 to 20 min each on 16 vCPUs (Intel Xeon).", "PBEsol+U single point, 2 runs (16 atoms, 9 k-points, spin-polarised): 24 to 59 s each on 4 vCPUs (Intel Xeon).", "PBEsol+U search for the lowest filling of the orbitals (16 atoms, 9 k-points, spin-polarised, light settings): 1.7 min on 4 vCPUs (Intel Xeon).", "r²SCAN+rVV10 single point with independent-particle optics, 2 runs (16 atoms, 96 k-points, spin-polarised): 5.8 min (1 k-point for the optics, 52 empty bands) and 34 min (124 empty bands, k·p interpolation between the k-points) on 16 vCPUs (Intel Xeon).", "Together these used 20 vCPU-hours."]}}